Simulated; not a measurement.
{"formula": "Cr6AlSi", "space_group": "Pm-3", "property": "magnetic ground state among collinear orders", "method": {"name": "r²SCAN", "program": "dft", "known_error": "On metals of V to Ni other than oxides and halides in our tests, it told rightly whether a magnet has a net moment or is an antiferromagnet in 82 of 96, made strong magnets' net moments 14% too large on average, and gave moments to 13 of 22 that have no magnetic order. Its competing phases and elements may have used any of our builds. Put on one zero, their energies agreed within 0.13 meV per atom in nine of ten, but about one magnetic run in fifty ended in another state."}, "notes": ["The moments are spins alone, and a site's is that within a sphere whose radius is about 0.4 of its atom's shortest bond.", "r²SCAN puts the magnetic metals Cr, Fe and Co too low in energy beside many of their compounds, so one that has been made can seem unstable, most of all where that element is among its competing phases.", "Plain r²SCAN's moments in the antiferromagnetic metals that we tested were about right where the measured ones are large, but 1 to 2 μB too high where those are about 2 μB or less. Plain r²SCAN also gives moments, small or large, to many metals that have no magnetic order."], "caution": "Some of these results are doubtful; see the notes after them.", "values": {"magnetic_order": "antiferromagnetic", "kind_of_order_is_decided_in_this_method": true, "net_moment_μB_per_formula_unit": 0.0, "site_moments_μB": {"Cr": [1.82, -1.82]}, "list_of_orders": [{"order": "the ground state's order (spins opposed in all of the Cr–Cr pairs at 2.27 Å)", "energy_meV_per_magnetic_atom": -95}, {"order": "no moments", "energy_meV_per_magnetic_atom": 0}]}, "structure": {"cell": {"a": 4.63}, "sites": [["Cr", "6f", 0.2549, 0, 0.5], ["Al", "1a", 0, 0, 0], ["Si", "1b", 0.5, 0.5, 0.5]], "relaxed_in": "r²SCAN", "starting_structure": "a calculated one from the Alexandria database"}, "ground_state": {"method": "r²SCAN", "program": "dft", "energy_above_hull_meV_per_atom": 101}, "notes_on_the_results": {"notes": ["By their coarse meshes of k-points, the list's energies can be several meV off.", "Spins are opposed in all of the Cr–Cr pairs at 2.27 Å and in all at 2.36 Å. The spins form alternating (111) layers, 1.4 Å apart.", "This is the lowest state found from 25 collinear starts. The list's distances and energies, per Cr, are from rougher runs with fewer k-points, on one structure close to the final one. With the two compared states relaxed and with the full k-points, this state lies 41 meV per Cr below the state without moments.", "In its magnetic order, a distortion strains the crystal by up to 1.0%, which is averaged out in the structure that is given."]}}